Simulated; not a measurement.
{"material": "amorphous SiO₂/largely crystalline HfO₂ with an oxide layer of 75% Sm and 25% Ga", "family": "dipole layers between amorphous silica and largely crystalline hafnia", "design": {"dopant": "Sm", "codopant": "Ga", "share": 25}, "added_cations_1e14_per_cm2": {"Ga": 1.81, "Sm": 5.44}, "method": "Learned potentials made this structure. NEP89 quenched the two films, and PET-MAD relaxed them, and then, with every mass set to 25 u, melted the middle of the stack at 5000 K, held it at 3200 K for 4.5 ps, cooled it to 1400 K in 9 ps and then to 100 K, and relaxed it. r²SCAN in our DFT code at 500 eV (PAW, Γ point, dipole correction) then relaxed it for up to 12 steps, towards 0.12 eV/Å. Atoms tagged 0 stayed where the potentials put them, and those tagged 2 moved as one body. The undoped stacks' and crystalline oxides' values were calculated beforehand in our DFT code, with the same PAW files. A threshold shift is the vacuum step of a blank, which is the same stack with a layer of HfO₂, less this stack's. The learned potential is poor for open 4f shells, so it melted Y in place of Sm, and only the DFT relaxation tells the two apart. There Sm is trivalent, with its 4f electrons held in the core, so their levels are left out of the gap.", "check_against_measurements": "This method missed its check: for six elements, differences between mean shifts were 0.32 V off, where 0.25 was allowed and predicting no change gives 0.44. That supports a large change's direction, and not its size. The other quantities are unchecked. No measured shift was compared for Ga. No measured shift was compared for Sm.", "limits": "There is no silicon channel, gate metal or fixed charge, and the layer was put at the interface by hand. The potentials have no explicit long-range electrostatics. PET-MAD's energies favour large dipoles more than r²SCAN's do, so it probably exaggerates differences between layers. The slab's free faces can set its gap. The melt's height is fixed by an assumed volume for each oxide, which the added thickness mostly repeats.", "note": "This is one small glass. Its step scatters from glass to glass by 0.6 to 1.2 V, depending on the layer, so only the mean of many is a prediction. A state's shares are as our DFT code divides it among the atoms, and another division would give other shares.", "caution": "Some of these results are doubtful; see the notes after them.", "zero_of_the_shifts": "The blank only adds HfO₂ to HfO₂, which should shift nothing, yet its vacuum step lies 0.26 ± 0.05 V from that of the stack with no layer, for an unknown cause. So the zero of these shifts is unsure by about that much, and those from the blank were mostly more negative than the measured ones.", "threshold_shift_of_all_cells_V": {"mean": -0.354, "standard_error": 0.072, "cells": 126, "mean_from_the_stack_with_no_layer": -0.102}, "r2SCAN": {"vacuum_step_hafnia_less_silica_eV": -1.595, "slab_gap_eV": 3.303, "highest_filled_state_shares": {"O": 0.92, "Si": 0.08, "Hf": 0.0, "Sm": 0.0, "Ga": 0.0}, "lowest_empty_state_shares": {"O": 0.53, "Si": 0.03, "Hf": 0.35, "Sm": 0.05, "Ga": 0.04}, "threshold_shift_V": -0.227, "largest_force_left_eV_per_angstrom": 0.34, "dopants": {"Ga": {"effective_coordination_number": 3.41, "oxygen_bond_angstrom": 1.832, "share_of_its_oxygens_on_Si": 0.86, "share_of_its_oxygens_on_Hf": 0.14}, "Sm": {"effective_coordination_number": 5.57, "oxygen_bond_angstrom": 2.318, "share_of_its_oxygens_on_Si": 0.38, "share_of_its_oxygens_on_Hf": 0.69}}, "Si_O_Si_bridges": 40, "oxygens_on_one_Si": 15, "O_O_bonds": 0}, "structure_from_the_learned_potentials": {"cell_angstrom": [10.5, 10.5, 29.0], "elements": "O O Si O O O O O O Si Si Si Si O O Si O Si O O O Si Si O O Si O O Si O O O O Si O Si Si O O Si O O O O O O O O Si O O O Si O O O O Si Si Si Si O Si Si O O O O O Si O O Hf O O Hf O Hf Hf O O O Hf Hf O O Hf O Hf O Hf O O O Hf O Hf O O O O O Hf O O O O O O O O O O O O O O O O Hf O O Hf Hf O O O Hf O O Hf Hf O O O Hf O O Hf Hf O Hf Hf Hf O Sm Sm O O O O Sm O O O O Ga O O Ga Sm O Sm Sm", "tags": "11001001010010001110111011101010100111100110100101100101011000010011101021212121212121112222221211111221222211121111211111121122221122221221212211111111111111111111", "positions_angstrom": [[4.1, 0.798, 14.373], [4.28, 8.463, 9.96], [0.344, 5.976, 6.194], [9.718, 9.804, 5.382], [4.076, 3.253, 10.534], [4.152, 6.838, 7.88], [7.251, 0.693, 5.266], [7.833, 5.09, 11.944], [0.529, 8.757, 7.501], [10.495, 2.725, 11.712], [0.458, 9.596, 8.873], [3.5, 6.407, 6.453], [2.908, 6.534, 12.416], [6.832, 5.11, 6.744], [0.654, 3.058, 7.925], [5.507, 4.121, 6.612], [7.148, 10.22, 9.724], [8.124, 9.144, 10.516], [8.114, 5.329, 9.246], [6.113, 8.684, 7.886], [3.107, 1.748, 8.274], [5.292, 3.963, 9.705], [8.033, 4.292, 10.524], [4.323, 5.068, 5.997], [1.38, 0.453, 17.887], [3.642, 9.847, 13.782], [2.648, 5.078, 11.831], [5.189, 3.599, 8.12], [1.605, 1.856, 8.372], [5.562, 2.706, 5.74], [9.36, 3.371, 10.728], [8.28, 10.356, 7.47], [10.443, 3.597, 13.149], [6.818, 10.139, 8.153], [4.544, 0.043, 5.35], [4.069, 2.432, 14.257], [2.872, 3.508, 11.556], [1.453, 2.955, 10.954], [9.61, 9.142, 9.708], [5.759, 1.071, 5.903], [3.595, 9.379, 7.501], [2.159, 7.585, 11.45], [6.716, 3.376, 10.272], [9.48, 6.137, 7.123], [3.124, 2.818, 13.001], [8.721, 3.647, 7.474], [3.735, 7.748, 5.492], [1.804, 9.455, 9.822], [0.486, 8.895, 5.867], [10.362, 1.208, 12.114], [5.25, 5.543, 10.021], [1.92, 6.02, 6.671], [4.563, 8.34, 8.305], [0.021, 3.325, 15.82], [1.916, 9.595, 5.422], [4.504, 6.969, 12.403], [0.292, 7.362, 5.297], [2.884, 8.899, 10.858], [9.625, 3.229, 14.496], [8.717, 0.44, 5.998], [3.476, 9.358, 5.872], [0.119, 4.393, 5.715], [10.071, 3.192, 6.709], [7.626, 5.405, 13.525], [9.642, 1.796, 5.997], [0.574, 0.648, 8.497], [3.397, 9.79, 12.144], [2.361, 9.451, 14.651], [8.459, 6.691, 13.968], [8.234, 5.179, 7.611], [8.335, 9.565, 12.021], [5.866, 0.78, 7.5], [6.683, 5.97, 22.207], [4.878, 8.948, 14.367], [4.934, 7.083, 21.916], [6.701, 7.041, 18.215], [6.681, 4.597, 23.679], [5.117, 4.453, 19.649], [1.435, 3.306, 23.307], [5.041, 5.753, 18.093], [3.185, 4.597, 23.678], [6.711, 5.77, 20.046], [8.434, 8.556, 23.303], [6.657, 1.81, 18.439], [1.436, 9.811, 21.72], [6.447, 1.607, 16.321], [8.414, 4.34, 19.564], [8.426, 5.814, 18.138], [3.182, 5.97, 22.204], [3.183, 9.847, 23.679], [10.184, 0.723, 22.203], [10.184, 4.599, 23.68], [3.184, 2.156, 23.734], [6.684, 7.406, 23.732], [1.456, 9.724, 19.477], [1.435, 4.561, 21.723], [10.176, 6.963, 18.287], [1.816, 3.215, 18.093], [6.616, 7.457, 16.162], [4.85, 8.267, 17.921], [2.451, 6.664, 13.969], [8.432, 4.561, 21.724], [8.434, 3.306, 23.306], [10.422, 6.652, 16.207], [10.184, 2.158, 23.731], [3.183, 7.406, 23.729], [4.934, 1.834, 21.916], [10.184, 7.409, 23.731], [5.091, 0.295, 17.939], [1.412, 5.739, 18.173], [8.598, 8.271, 17.696], [8.432, 9.811, 21.719], [6.616, 0.479, 20.078], [8.29, 0.458, 18.096], [3.109, 8.402, 19.783], [3.204, 0.475, 19.955], [8.433, 7.085, 21.915], [10.264, 8.464, 19.64], [6.752, 8.487, 19.618], [4.889, 9.608, 19.579], [3.218, 5.448, 19.989], [8.221, 3.07, 17.966], [8.667, 7.853, 15.548], [6.683, 0.72, 22.206], [10.16, 3.233, 19.721], [4.77, 2.895, 18.489], [10.183, 9.849, 23.672], [1.435, 8.556, 23.303], [4.933, 9.808, 21.722], [1.435, 1.838, 21.916], [8.506, 9.634, 19.542], [1.286, 4.402, 19.666], [4.935, 4.559, 21.721], [6.684, 2.156, 23.732], [6.684, 9.847, 23.678], [4.934, 8.554, 23.305], [10.195, 5.741, 20.046], [8.433, 1.837, 21.915], [3.183, 0.72, 22.207], [3.268, 6.964, 18.339], [1.433, 7.086, 21.914], [1.49, 7.904, 15.567], [10.183, 5.971, 22.207], [4.935, 3.305, 23.305], [7.877, 9.617, 15.043], [3.256, 1.589, 17.662], [9.438, 10.366, 13.526], [7.238, 7.755, 10.534], [1.573, 8.265, 17.641], [8.769, 1.82, 14.485], [3.351, 2.97, 15.64], [1.805, 4.518, 16.263], [6.11, 5.463, 13.957], [10.349, 8.79, 14.805], [5.59, 2.852, 13.944], [3.061, 6.507, 16.314], [7.053, 2.537, 14.925], [6.749, 3.227, 19.986], [8.205, 4.142, 14.53], [5.665, 7.018, 10.934], [4.826, 6.803, 14.838], [10.205, 0.453, 20.027], [6.039, 9.855, 16.058], [10.104, 1.813, 18.071]]}, "structure_after_r2SCAN": {"cell_angstrom": [10.5, 10.5, 29.0], "elements": "O O Si O O O O O O Si Si Si Si O O Si O Si O O O Si Si O O Si O O Si O O O O Si O Si Si O O Si O O O O O O O O Si O O O Si O O O O Si Si Si Si O Si Si O O O O O Si O O Hf O O Hf O Hf Hf O O O Hf Hf O O Hf O Hf O Hf O O O Hf O Hf O O O O O Hf O O O O O O O O O O O O O O O O Hf O O Hf Hf O O O Hf O O Hf Hf O O O Hf O O Hf Hf O Hf Hf Hf O Sm Sm O O O O Sm O O O O Ga O O Ga Sm O Sm Sm", "tags": "11001001010010001110111011101010100111100110100101100101011000010011101021212121212121112222221211111221222211121111211111121122221122221221212211111111111111111111", "positions_angstrom": [[4.054, 0.725, 14.216], [4.295, 8.372, 9.945], [0.344, 5.976, 6.194], [9.718, 9.804, 5.382], [4.288, 3.046, 10.469], [4.152, 6.838, 7.88], [7.251, 0.693, 5.266], [8.131, 4.918, 11.768], [0.529, 8.757, 7.501], [10.622, 2.586, 11.255], [0.458, 9.596, 8.873], [3.5, 6.407, 6.453], [2.926, 6.31, 12.292], [6.832, 5.11, 6.744], [0.654, 3.058, 7.925], [5.507, 4.121, 6.612], [7.14, 10.199, 9.727], [8.11, 9.096, 10.475], [8.126, 5.37, 9.212], [6.113, 8.684, 7.886], [3.093, 1.723, 8.253], [5.431, 3.865, 9.675], [8.175, 4.192, 10.334], [4.323, 5.068, 5.997], [1.899, 0.2, 17.421], [4.198, 9.742, 13.511], [2.704, 4.955, 11.456], [5.189, 3.599, 8.12], [1.612, 1.897, 8.488], [5.562, 2.706, 5.74], [9.513, 3.28, 10.321], [8.28, 10.356, 7.47], [10.632, 3.402, 12.706], [6.818, 10.139, 8.153], [4.544, 0.043, 5.35], [4.242, 2.328, 13.823], [2.962, 3.376, 11.253], [1.606, 2.794, 10.465], [9.608, 9.11, 9.701], [5.759, 1.071, 5.903], [3.595, 9.379, 7.501], [2.21, 7.529, 11.5], [6.875, 3.259, 10.13], [9.48, 6.137, 7.123], [3.103, 2.676, 12.713], [8.721, 3.647, 7.474], [3.735, 7.748, 5.492], [1.792, 9.376, 9.841], [0.486, 8.895, 5.867], [10.544, 1.049, 11.525], [5.344, 5.419, 10.059], [1.92, 6.02, 6.671], [4.563, 8.34, 8.305], [0.312, 2.968, 15.324], [1.916, 9.595, 5.422], [4.509, 6.826, 12.348], [0.292, 7.362, 5.297], [2.917, 8.816, 10.819], [9.828, 3.01, 14.061], [8.717, 0.44, 5.998], [3.476, 9.358, 5.872], [0.119, 4.393, 5.715], [10.071, 3.192, 6.709], [7.933, 5.31, 13.305], [9.642, 1.796, 5.997], [0.574, 0.648, 8.497], [3.558, 9.764, 12.0], [3.322, 8.777, 14.465], [8.867, 6.546, 13.668], [8.234, 5.179, 7.611], [8.306, 9.474, 11.996], [5.866, 0.78, 7.5], [7.168, 5.776, 21.794], [5.675, 9.165, 13.834], [5.42, 6.889, 21.504], [7.196, 6.858, 17.856], [7.167, 4.403, 23.267], [5.586, 4.285, 19.249], [1.921, 3.112, 22.895], [5.539, 5.592, 17.692], [3.67, 4.403, 23.265], [7.193, 5.596, 19.645], [8.92, 8.362, 22.89], [7.071, 1.681, 18.078], [1.922, 9.618, 21.308], [6.687, 1.611, 15.9], [8.884, 4.152, 19.158], [8.911, 5.646, 17.757], [3.668, 5.776, 21.792], [3.669, 9.653, 23.266], [10.67, 0.529, 21.79], [10.669, 4.406, 23.267], [3.67, 1.962, 23.321], [7.17, 7.212, 23.319], [1.933, 9.545, 19.074], [1.921, 4.367, 21.311], [10.674, 6.795, 18.017], [2.189, 2.997, 17.609], [7.204, 7.342, 15.81], [5.307, 8.095, 17.471], [2.352, 6.134, 13.792], [8.918, 4.367, 21.312], [8.92, 3.112, 22.894], [10.855, 6.422, 15.901], [10.67, 1.964, 23.319], [3.669, 7.212, 23.317], [5.42, 1.641, 21.504], [10.67, 7.215, 23.318], [5.576, 0.156, 17.616], [1.877, 5.536, 17.804], [9.122, 8.106, 17.392], [8.918, 9.617, 21.306], [7.126, 0.313, 19.691], [8.602, 0.241, 17.6], [3.601, 8.198, 19.394], [3.661, 0.255, 19.593], [8.919, 6.892, 21.503], [10.728, 8.285, 19.356], [7.202, 8.323, 19.214], [5.332, 9.431, 19.188], [3.698, 5.252, 19.581], [8.626, 2.91, 17.56], [9.231, 7.662, 15.252], [7.169, 0.526, 21.794], [10.612, 3.042, 19.279], [5.185, 2.731, 18.132], [10.669, 9.655, 23.26], [1.921, 8.362, 22.891], [5.419, 9.614, 21.31], [1.921, 1.644, 21.504], [8.96, 9.486, 19.13], [1.764, 4.156, 19.236], [5.42, 4.365, 21.309], [7.17, 1.962, 23.32], [7.17, 9.653, 23.266], [5.42, 8.36, 22.893], [10.682, 5.522, 19.666], [8.919, 1.643, 21.503], [3.669, 0.527, 21.795], [3.748, 6.75, 17.983], [1.919, 6.892, 21.502], [1.925, 7.673, 15.308], [10.669, 5.778, 21.795], [5.42, 3.111, 22.892], [8.65, 9.511, 14.903], [3.754, 1.447, 17.003], [9.902, 10.175, 13.123], [7.241, 7.701, 10.481], [1.964, 8.041, 17.372], [8.909, 1.664, 13.918], [3.769, 3.044, 15.203], [2.052, 4.447, 15.712], [6.41, 5.386, 13.716], [10.954, 8.58, 14.409], [5.762, 2.572, 13.345], [3.508, 6.343, 15.986], [7.216, 2.438, 14.41], [7.208, 3.058, 19.612], [8.474, 3.998, 14.255], [5.695, 6.939, 10.88], [5.249, 6.934, 14.64], [10.653, 0.278, 19.555], [6.739, 9.777, 15.818], [10.562, 1.62, 17.539]]}, "notes_on_the_results": {"known_limit": "Where our DFT code holds a lanthanide's 4f shell in the core, it uses pslibrary's PAW files with an added f projector. That projector was set by agreement with VASP, so a repeat in VASP isn't wholly independent. "}, "run_times": ["melt and quench of 2 cells with the learned potential PET-MAD, 64 runs (164 atoms): 3,313 to 5,301 s each on 4 vCPUs (AMD EPYC, Intel Xeon).", "r²SCAN relaxation in our DFT code, 128 runs (164 atoms): 157 to 1,051 s each on 16 vCPUs (AMD EPYC, Intel Xeon).", "HSE06 single point in our DFT code, 4 runs (164 atoms): 526 to 1,251 s each on 16 vCPUs (AMD EPYC, Intel Xeon)."]}